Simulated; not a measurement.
{"material": "amorphous Sn₁₀Te₉₀", "nominal_atomic_percent": {"Sn": 10.0, "Te": 90.0}, "how_its_cells_were_made": "A learned potential (a NEP) cooled 6 melts of about 100 atoms (starting temperature 1200 K) at 0.7 to 2.1 K/ps, under 0.3 GPa, and another, PET-MAD, annealed them. VASP, in r²SCAN+rVV10 without spin, then relaxed each glass's atoms and volume at 0 K. The melts were cooled under a load, which was chosen to bring six trial glasses near their measured densities. So fast a quench leaves more disorder than a real glass has, and the composition may really crystallise or unmix.", "remarks": ["Some of these results are doubtful; see the notes after them."], "cell": "Number 1 of 5. One cell's values scatter about the glass's.", "atoms_in_the_cell": {"Sn": 10, "Te": 90}, "structure": {"method": "A learned potential's quench, last relaxed in r²SCAN+rVV10 by our DFT code.", "cubic_cell_side_angstrom": 15.349, "positions_angstrom": {"Sn": [[8.44, 13.49, 4.55], [7.89, 3.86, 12.7], [9.63, 13.79, 0.55], [5.77, 1.24, 1.83], [12.58, 14.65, 3.78], [2.96, 4.4, 12.7], [6.21, 6.86, 7.76], [10.02, 13.09, 8.96], [11.34, 10.09, 3.76], [0.83, 9.76, 4.59]], "Te": [[13.19, 4.01, 3.17], [2.79, 5.98, 10.18], [9.08, 10.14, 9.64], [7.1, 6.32, 4.94], [13.12, 0.86, 1.31], [5.27, 2.98, 4.16], [6.75, 11.61, 6.31], [4.62, 9.19, 2.43], [8.08, 15.31, 11.12], [5.48, 12.5, 0.86], [5.01, 0.5, 5.74], [4.54, 5.03, 2.08], [9.87, 0.17, 2.89], [12.84, 8.08, 1.85], [5.05, 2.31, 12.25], [10.29, 6.99, 1.31], [0.45, 9.86, 11.67], [6.26, 10.16, 10.27], [8.66, 2.99, 5.09], [10.81, 12.54, 6.14], [8.76, 11.63, 2.36], [2.71, 8.32, 12.19], [8.68, 9.44, 6.99], [14.84, 6.7, 10.16], [5.08, 0.65, 10.0], [11.67, 2.77, 10.07], [6.64, 6.33, 11.48], [2.09, 14.48, 5.19], [13.16, 6.6, 4.59], [1.64, 7.02, 14.51], [5.59, 14.15, 3.59], [1.2, 1.31, 3.7], [6.93, 5.07, 0.21], [7.08, 8.84, 3.62], [6.86, 14.63, 15.01], [0.96, 7.56, 2.73], [8.05, 0.58, 6.65], [0.64, 2.59, 11.51], [8.97, 1.61, 14.29], [14.69, 5.22, 7.82], [3.55, 9.92, 8.54], [3.75, 7.05, 5.79], [13.46, 9.52, 5.72], [3.33, 13.01, 11.55], [6.62, 11.91, 12.39], [10.36, 9.98, 14.47], [2.82, 13.58, 0.64], [10.15, 6.56, 4.77], [7.19, 13.49, 8.36], [10.44, 12.02, 12.57], [3.58, 2.42, 0.35], [8.77, 5.58, 8.92], [11.19, 3.02, 6.31], [2.97, 12.44, 7.67], [12.48, 12.17, 2.04], [2.5, 1.4, 8.99], [4.99, 6.48, 13.7], [14.27, 3.6, 13.45], [8.69, 2.46, 10.2], [3.08, 4.04, 7.95], [14.49, 2.73, 9.09], [3.44, 0.16, 14.0], [1.62, 8.28, 7.08], [13.0, 11.86, 11.51], [14.65, 14.13, 13.39], [11.27, 4.8, 15.28], [8.31, 2.78, 1.37], [6.64, 9.82, 14.23], [1.73, 11.7, 13.47], [10.95, 0.12, 6.84], [0.26, 0.2, 0.3], [12.36, 0.4, 13.49], [14.44, 6.4, 13.79], [14.24, 15.12, 7.3], [5.84, 3.97, 8.0], [0.59, 9.9, 0.62], [1.36, 13.58, 9.68], [15.23, 11.97, 2.46], [10.67, 7.02, 7.52], [13.28, 9.69, 14.74], [14.89, 13.1, 5.57], [12.55, 10.26, 9.21], [12.26, 7.82, 10.52], [12.14, 0.16, 10.68], [3.33, 11.14, 3.91], [2.03, 5.2, 4.0], [14.05, 1.98, 5.25], [8.55, 8.11, 13.08], [10.48, 5.31, 12.72], [0.34, 3.98, 1.92]]}}, "density": {"method": "The volume that VASP's r²SCAN+rVV10 gave after the learned potential's quench.", "known_error": "It was about 4% under the measured density in 32 chalcogenide glasses and films.", "g_per_cm3": 5.82}, "thermal_conductivity": {"method": "Calculated by the harmonic theory of Allen and Feldman, in r²SCAN+rVV10 without spin, by our plane-wave PAW DFT code. That relaxed the cell's atoms again at its volume, to 0.003 eV/Å, and found its force constants by perturbation theory, at 300 eV and Γ. They were interpolated to 4×4×4 wavevectors. The long-ranged forces of the Born charges are left out in this cell, where the filled and empty levels at that k-point, which may be a defect's, lie within 0.5 eV, and the levels there are smeared by 0.05 eV. A mode's diffusivity sums its couplings to the others by the heat flux, and we gave that sum's delta function a Gaussian's standard deviation of 0.25 meV, which is four spacings of the lower half of the modes. The modes have Bose–Einstein statistics, and the structure is frozen at every temperature. Anharmonicity, the long free paths of sound waves, any electrons' heat and a film's interfaces are left out.", "known_error": "It usually reads low, and it failed its check on changes. For about 35 chalcogenide glasses and films at room temperature, it gave a median of about 0.75 of the measured value, and 0.6 to 1.15 for eight in ten. Most bulk selenides read about 0.7, as did Ge₂Sb₂Te₅, the best-measured film, while one laboratory's films and two Te-rich glasses mostly read high. It followed the changes among bulk Ge–Ga–Se glasses, but among like tellurides it did worse than assuming none. Other temperatures are unchecked, and many such glasses soften or crystallise below 600 K.", "at_300_k_w_per_m_k": 0.141, "along_x_y_and_z_at_300_k_w_per_m_k": [0.16, 0.14, 0.122], "by_temperature_w_per_m_k": {"100 K": 0.133, "150 K": 0.138, "200 K": 0.14, "250 K": 0.14, "300 K": 0.141, "400 K": 0.141, "500 K": 0.142, "600 K": 0.142}}, "notes_on_the_results": {"remarks": ["1 of the 6 melts showed Bragg peaks at first, and ended amorphous only when cooled again, faster.", "1 of the 6 melts ended with crystallites or stacked layers, and is left out."]}, "run_times": ["r²SCAN+rVV10 relaxation, perturbation theory and Allen–Feldman sums in our DFT code (100 atoms): 3,475 s on 16 vCPUs (AMD EPYC)."]}